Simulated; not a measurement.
{"formula": "RbCeCuBr6", "space_group": "P-1", "property": "relaxed structure and formation energy", "method": {"name": "r²SCAN+rVV10", "program": "dft", "known_error": "On compounds with a large volume per atom in our tests, it missed measured formation enthalpies by 0.06 eV per atom and volumes by 1.7% on average. Its competing phases and elements may have used any of our builds. Put on one zero, their energies agreed within 0.13 meV per atom in nine of ten, but about one magnetic run in fifty ended in another state."}, "notes": ["A learned potential took the relaxation's first steps, and DFT finished it. No distortion of lower symmetry was looked for, except any that an order of spins or orbitals brings, so the crystal may be unstable against one.", "The hull is built from a list of measured and predicted phases of these elements, in the same method. Most of those were relaxed by a learned potential and then loosely by DFT, which in a few left the potential's cell as it was.", "In our tests the cohesive energies of 22 transition metals missed by 0.4 eV per atom on average, and a compound carries its elements' errors in proportion.", "The states at the Fermi level are averaged over about 0.1 eV.", "A label such as Rb1 counts that element's sites, in the structure's order.", "The formation energy is relative to bcc Rb, fcc Ce, fcc Cu and solid Br₂.", "Our list of phases has no other structure of this formula, so none was compared.", "r²SCAN leaves the 4f electron of trivalent Ce at the Fermi level, which can make an insulator a metal. A partly filled 4f shell has several states in r²SCAN, and a calculation can end in one that is up to 0.1 eV per atom above the lowest. r²SCAN binds monovalent Cu in halides too weakly against divalent Cu and the metal, by 0.3 to 0.5 eV for each Cu atom in our tests against measurement. So it makes the real CuCl, CuBr and CuI unstable, and halides with less Cu too stable.", "Without a U, r²SCAN+rVV10 can turn an insulating oxide or halide with moments into a metal.", "r²SCAN+rVV10 can give a metal moments that are too large, or that the real one lacks, and can choose the wrong order.", "The moment on Ce is the spin alone, without the orbital moment, which opposes the spin and is usually larger."], "caution": "Some of these results are doubtful; see the notes after them.", "values": {"formation_energy_eV_per_atom": -1.495, "energy_above_hull_meV_per_atom": 83, "cohesive_energy_eV_per_atom": 3.52, "band_gap_eV": 0.0, "states_at_fermi_level_per_eV_per_atom": 1.06, "unenhanced_sommerfeld_coefficient_mJ_per_K2_per_mol_of_atoms": 2.49, "density_g_per_cm3": 3.97, "volume_Å3_per_atom": 35.7, "magnetic_order": "ferrimagnetic", "kind_of_order_is_decided_in_this_method": false, "net_moment_μB_per_formula_unit": 0.0, "dimensions_of_bonding": 3, "is_polar": false, "nearest_neighbours_Å": {"Cu–Br": 2.5, "Ce–Br": 2.76, "Rb–Br": 3.37}, "neighbours": {"Rb1": "6 Br (2 at 3.37, 2 at 3.38 and 2 at 3.39 Å) [RbBr₆ octahedron, angles 80 to 100°]", "Rb2": "6 Br (2 at 3.40 and 4 at 3.42 Å) [RbBr₆ octahedron, angles 75 to 105°]", "Ce": "6 Br at 2.76 to 2.90 Å [CeBr₆ octahedron, angles 77 to 105°]", "Cu": "5 Br (1 at 2.50, 3 at 2.51 and 1 at 2.69 Å)", "Br1, Br2, Br3, Br4 and Br6": "1 Cu at 2.50 to 2.69 Å, 1 Ce at 2.83 to 2.90 Å and 1 Rb at 3.37 to 3.42 Å", "Br5": "1 Ce at 2.76 Å and 1 Rb at 3.42 Å"}, "shortest_distances_of_other_pairs_Å": {"Ce–Cu": 3.97}, "lowest_mixture_of_other_formulas": [{"formula": "Rb2CeBr5", "space_group": "Pnma", "share_of_atoms": 0.444, "formation_energy_eV_per_atom": -2.143, "structure_is_from": "the Materials Project"}, {"formula": "CuBr2", "space_group": "C2/m", "share_of_atoms": 0.333, "formation_energy_eV_per_atom": -0.422, "structure_is_from": "the Materials Project"}, {"formula": "CeBr3", "space_group": "P6_3/m", "share_of_atoms": 0.222, "formation_energy_eV_per_atom": -2.185, "structure_is_from": "the Materials Project"}], "energy_above_that_mixture_meV_per_atom": 83}, "structure": {"cell": {"a": 6.899, "b": 6.915, "c": 14.886, "alpha": 92.65, "beta": 93.85, "gamma": 114.51}, "sites": [["Rb", "1a", 0, 0, 0], ["Rb", "1b", 0, 0, 0.5], ["Ce", "2i", 0.3554, 0.6577, 0.2495], ["Cu", "2i", 0.2773, 0.6601, 0.7698], ["Br", "2i", 0.0041, 0.6041, 0.1256], ["Br", "2i", 0.0209, 0.3176, 0.3295], ["Br", "2i", 0.3226, 0.4256, 0.6471], ["Br", "2i", 0.3553, 0.0118, 0.8518], ["Br", "2i", 0.3918, 0.9796, 0.3755], ["Br", "2i", 0.4311, 0.3634, 0.1277]], "relaxed_in": "r²SCAN+rVV10", "before_relaxation": {"source": "a calculated one from the Alexandria database", "space_group": "P-31c", "cell": {"a": 7.094, "c": 15.719}, "sites": [["Rb", "2b", 0, 0, 0], ["Ce", "2c", "1/3", "2/3", 0.25], ["Cu", "2d", "2/3", "1/3", 0.25], ["Br", "12i", 0.015, 0.3742, 0.6484]]}}, "notes_on_the_results": {"notes": ["Another order lies about as low in the rougher runs, and the net moment is small, so the kind of order isn't decided.", "The crystal's relaxation began in space group P-31c with 18 atoms in the primitive cell, and didn't keep that symmetry.", "Through its 6 Br, Ce shares edges with 2 Cu, and a corner with 1 Cu. Through its 5 Br, Cu shares edges with 2 Ce, and a corner with 1 Ce. That count leaves out Rb.", "Any gap is under 0.05 eV. Its Fermi level lies less than 0.1 eV above a gap of about 0.7 eV, with 2 electrons between them for every 18 atoms, and less than 0.1 eV below a gap of about 0.8 eV, with 2 holes between them for every 18 atoms."]}, "run_times": {"relaxation_and_ground_state": ["The learned potential PET-MAD, first guess at the structure, which DFT may not use (18 atoms): 14 s on 4 vCPUs (AMD EPYC).", "r²SCAN+rVV10 single point, 9 runs (spin-polarised): from 1.7 min (18 atoms, 32 k-points) to 6.3 min (18 atoms, 32 k-points, light settings) on 16 vCPUs (Intel Xeon), summing to 30 min.", "r²SCAN+rVV10 relaxation, with its SCF unconverged, 4 runs (spin-polarised): from 2.3 min (18 atoms, 32 k-points) to 7.9 min (18 atoms, 192 k-points) on 16 vCPUs, summing to 18 min.", "r²SCAN+rVV10 relaxation, 3 runs (18 atoms, spin-polarised): from 7.2 min (75 k-points, 12 steps) to 9.2 min (32 k-points, 8 steps) on 16 vCPUs, summing to 25 min.", "r²SCAN+rVV10 relaxation, 2 runs (spin-polarised): 8.1 min (18 atoms, 192 k-points, 2 steps) and 74 min (36 atoms, 36 k-points, 17 steps) on 32 vCPUs (Intel Xeon).", "r²SCAN+rVV10 relaxation, 7 runs (spin-polarised): from 28 s (18 atoms, 75 k-points, 2 steps) to 13 min (36 atoms, 96 k-points, 2 steps) on 16 vCPUs, summing to 40 min.", "r²SCAN+rVV10 single point (18 atoms, 32 k-points, light settings): 16 s on 4 vCPUs (Intel Xeon).", "r²SCAN+rVV10 single point, 11 runs (spin-polarised): from 19 s (36 atoms, 16 k-points, light settings) to 93 s (18 atoms, 147 k-points) on 16 vCPUs, summing to 9.4 min.", "r²SCAN+rVV10 single point with band energies, 2 runs (18 atoms, 147 k-points, spin-polarised): 1.9 min (bands at 229 k-points) and 2.4 min (bands at 22 k-points) on 16 vCPUs (Intel Xeon).", "Together these used 77 vCPU-hours."]}}